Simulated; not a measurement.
{"formula": "Cr2IrB2", "space_group": "Immm", "property": "plasma frequency and Fermi velocity", "method": {"name": "r²SCAN", "program": "The DFT code and BoltzTraP2 26.3.1", "known_error": "In our tests on 28 metals, its plasma frequencies missed the measured ones by 13% in the median and were mostly too high, most of all in the magnets Fe and FeSn, at 1.7 and 2.6 times the measured."}, "notes": ["BoltzTraP2 interpolated the bands from 825 irreducible k-points. The sums over the Fermi surface are at 300 K, without spin–orbit coupling. The plasma frequency is Drude's, unscreened. All electrons are taken to have one mean free path λ, which isn't calculated. Correlations that make electrons heavier are left out.", "These are the figures of the magnetic order that is given, and can change much with that order.", "The remaining notes are on the crystal's structure and ground state.", "r²SCAN puts the magnetic metals Cr, Fe and Co too low in energy beside many of their compounds, so one that has been made can seem unstable, most of all where that element is among its competing phases.", "r²SCAN can give a metal moments that are too large, or that the real one lacks, and can choose the wrong order.", "r²SCAN's large moments on Cr made several metals' volumes over 5% too large in our tests."], "structure": {"cell": {"a": 3.355, "b": 4.532, "c": 6.952}, "sites": [["Cr", "4i", 0, 0, 0.2966], ["Ir", "2b", 0, 0.5, 0.5], ["B", "4g", 0, 0.3079, 0]], "relaxed_in": "r²SCAN", "starting_structure": "a guess, made by putting other elements into a known structure and scaling its cell"}, "values": {"plasma_frequency_eV": 3.73, "rms_fermi_velocity_1e5_m_per_s": 3.48, "resistivity_times_mean_free_path_1e-16_ohm_m2": 13.9, "lowest_plasma_frequency_eV": 2.62, "highest_plasma_frequency_eV": 4.8, "resistivity_times_mean_free_path_along_best_axis_1e-16_ohm_m2": 9.9, "resistivity_times_mean_free_path_along_worst_axis_1e-16_ohm_m2": 20.7}, "ground_state": {"method": "r²SCAN", "program": "dft", "energy_above_hull_meV_per_atom": 100, "magnetic_order": "antiferromagnetic"}, "notes_on_the_results": {"notes": ["The plasma frequency is 4.80 eV along a, 3.43 along b and 2.62 along c, with a root mean square of 3.73. On their own k-mesh, these sums have 0.46 states per eV and atom at the Fermi level.", "The resistivity times λ is 9.90 × 10⁻¹⁶ Ω m² along a, 15.1 along b and 20.7 along c, with a harmonic mean of 13.9.", "The remaining notes are on the crystal's structure and ground state.", "Another structure of this formula, one from the Materials Project in space group Cmcm, lies 98 meV per atom below the crystal."]}, "run_times": {"this_property": ["r²SCAN single point with band energies, 5 runs (10 atoms, 800 k-points, spin-polarised): from 11 s (bands at 332 k-points) to 41 s (bands at 320 k-points) on 16 vCPUs, summing to 2.2 min.", "BoltzTraP2, band interpolation and Boltzmann transport, 3 runs (10 atoms, 12 bands): from 5 s (132 irreducible k-points) to 9 s (825 irreducible k-points) on 4 vCPUs (Intel Xeon), summing to 20 s.", "Together these used 36 vCPU-minutes."]}}